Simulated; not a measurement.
{"property": "capture of carriers at a defect's level", "host": "4H-SiC", "formula": "SiC", "space_group": "P6_3mc", "defect": "P on a site of C next to an interstitial C", "symbol": "P_C–C_i", "level": "(+1/0)", "lies_on": "the quasi-cubic site of C", "series": ["Capture at the levels of P_C–C_i in 4H-SiC", "Capture at the (+1/0) level of P_C in 4H-SiC, alone and with a neighbouring defect", "Capture at the (+1/0) level of C_i in 4H-SiC, alone and with a neighbouring defect"], "method": "Every value is calculated by DFT, and not measured, in our plane-wave PAW DFT code. Each is under its method's name: the screened hybrid HSE06; DD-r²SCAN, which is r²SCAN with a share of 1/ε∞ = 0.151 of unscreened exact exchange; the middle-range hybrid HISS; or plain r²SCAN, whose gap is too narrow. The cell has 160 sites, on r²SCAN's lattice, with a shifted 2×2×2 k-mesh and smooth cutoffs centred on 390 eV (HSE06, DD-r²SCAN, HISS and r²SCAN). Each charge's start came from a search of many sites, shapes and spins in r²SCAN and HSE06, on an earlier build, or from further HSE06 relaxations that bettered it. HSE06 relaxed those starts. To find two states that a downhill path joins, one charge's structure is then given the other charge and relaxed. Each method relaxed both states at those spins, and followed each along the line through the minima, with closed shells kept unpolarised. Lower electronic states were searched for at both minima's structures, and not at the other points. The points take a looser SCF tolerance than the default, which moved a test's energy by under 0.2 meV. Where the carrier leaves its orbital on the defect, the difference of the two curves is extended as a straight line. Levels have Kumagai and Oba's correction (Phys. Rev. B 89, 195205), and count from that method's own band edges. The ions beyond the cell are added, as a second vibration that a point charge displaces, to the relaxation energies, Huang–Rhys factors, light, barriers and cross-sections. Cross-sections follow Alkauskas, Yan and Van de Walle (Phys. Rev. B 90, 075202), on each method's anharmonic curves. All take HSE06's electron–phonon coupling with the bands within 26 meV of the edge, uncorrected for the cell's charge, and a point charge's Sommerfeld factor at HSE06's harmonic mean mass. That analysis is by our own code. There is no spin–orbit coupling, dispersion term, vibrational entropy or narrowing of the gap by vibrations.", "lab_check": {"result": "This kind missed most of the marks that were set before it was compared with measurements. Only its levels passed. The figures are HSE06's, mostly for Si, Ge and GaN, and no gate oxide or silicon nitride was checked.", "levels": "Passed in HSE06 and DD-r²SCAN, and missed in the other two. 55 of 57 were found, and missed by 0.13 eV on average (10% of the gap), and by up to 0.67. DD-r²SCAN's missed by 0.13, HISS's by 0.18 and r²SCAN's by 0.28. Differences within a host missed by 0.14 eV, which is 90% of their mean size, though those over 0.2 eV had the right sign in 93% of pairs. The only three in oxides (Ga₂O₃ and ZnO) were all about 0.4 eV too shallow (34 to 71% of their depth). HSE06's gaps of GaN and AlN are 8% too narrow, and the other hybrids' 5 to 16% too wide. Oxides' gaps may be further off.", "relaxation_energies": "Missed. 20 were too large by 0.17 eV on average (53% of the measured mean), as an offset and not a factor, and the other hybrids' were larger still. In GaN about 0.07 eV of that comes from how the measured ones are defined. Changes within a host were good to 28%, and those over 0.1 eV had the right sign in 96% of pairs. Ten phonon energies were 37% too low, largely as they leave out the ions beyond the cell.", "light": "Missed. All 16 energies were too low, by 0.45 eV on average (17%; DD-r²SCAN's missed by 12% and HISS's by 11%) and by up to 1.3 in ZnO, though changes over 0.2 eV within a host all had the right sign. Ten widths in GaN were within 11% on average, but their order was unreliable.", "cross_sections": "Missed badly. 30 of 44 got a value. The 16 that release under three times their relaxation energy were off by a median factor of 10, and by up to 10⁵. The other 14 were off by a median factor of about 6,000, and by up to 10¹⁰ or more, nearly all too low, as were all 7 at attractive centres.", "barriers": "Missed. The cross-sections' own had a value for only 11, which missed by 0.02 eV on average, or as much as their size. Of the 16 classical barriers on the curves, 8 were under 0.1 eV, and the rest were 0.12 to 2.3 eV. So a high barrier or a small cross-section here doesn't show that the real capture is slow."}, "known_error": "A random sample, of 69 levels of 25 defects, was repeated in HSE06 in a cell about twice as large, at one k-point. In gaps over 2 eV the levels moved by 0.3% of the gap on average, the relaxation energies by 1.5% of their mean and the barriers by 5% of theirs. In narrower gaps those were 1.3%, 7% and 27%, the last mostly in a few cases. Cross-sections typically moved under twofold, but at worst by over 10⁵ (in Ge). By the later, fuller set of those repeats, about one in nine distances between the minima, and one in seven Huang–Rhys factors, moved by 10% or more. Searching 26 crossings in all coordinates changed their barriers by about 20% of their mean, and lowered 5 by over 0.1 eV. In a small cell, VASP's HSE06 repeated 172 sums of the two relaxation energies to 0.3% of their mean in the wider gaps, and to 0.5% in the narrower. In one more it ended in another electronic state, and was 55% higher. A barrier that rests on an extended curve is rough. Searching 61 defects again, with three times the random moves, found a lower state at 7 of their 183 stable charges (4%).", "definitions": "Q is the mass-weighted distance along the straight line from the higher charge's minimum (x = 0) to the lower's (x = 1). A charge's relaxation energy is its energy at the other's structure above its own minimum. Its phonon energy is from the cell's curvature along Q about that minimum, and its Huang–Rhys factor counts the phonons in its relaxation. A barrier on the curves is the least classical energy at which the two states meet, with the carrier at its band's edge. Tunnelling or a crossing off the line can make a real activation energy far lower, and a repulsive centre's field adds to it. Marcus's is (released − λ)²/4λ, for the mean relaxation energy λ, where the two are within twofold. A capture is inverted if it releases more than the final charge's relaxation energy. Light's energies are vertical ones, between the level and that band's edge. They're given where they lie in the gap and both charges keep the carrier on the defect, and don't show that it glows. A width is at half height, for a Gaussian. It takes one vibration along the line for all those in the cell, and so is narrower than they would give wherever soft and stiff ones both take part. A cross-section is for direct capture by many phonons alone, into one final structure, and is the coefficient over √(3kT/m), with the density-of-states mass. It leaves out capture through excited or hydrogen-like states, other vibrations, Auger capture and light, so a real one can be far larger. The carrier is taken to be in its band, though many oxides trap holes by themselves. A host's atom between the sites, with an empty site beside it, has sometimes just swung aside by about 1 Å, with its bonds whole. A small v is a vacancy.", "band_gap_eV": {"HSE06": 3.14, "DD-r²SCAN": 3.5, "HISS": 3.68, "r²SCAN": 2.61}, "level_above_valence_band_eV": {"HSE06": 1.82, "DD-r²SCAN": 1.86, "HISS": 2.02, "r²SCAN": 1.4}, "distance_between_the_minima_u½Å": {"HSE06": 0.7, "DD-r²SCAN": 0.7, "HISS": 0.71, "r²SCAN": 0.67}, "longest_move_of_an_atom_Å": {"HSE06": 0.06, "DD-r²SCAN": 0.06, "HISS": 0.06, "r²SCAN": 0.06}, "part_of_each_relaxation_energy_from_ions_beyond_the_cell_eV": 0.09, "states": [{"charge": 1, "net_spin_μB": 0, "structure_in_HSE06": "One P lies on a 4-fold site of C, with 4 Si at 2.15 to 2.30 Å. One C lies 0.79 Å from a 4-fold site of C, with 1 C at 1.36 Å and 3 Si at 1.84 to 1.90 Å. Those two atoms are 4.18 Å apart. Of the host's other atoms, these have drawn apart: Si–C from 1.89 to 2.60 Å and Si–C from 1.89 to 2.53 Å.", "relaxation_energy_eV": {"HSE06": 0.46, "DD-r²SCAN": 0.46, "HISS": 0.51, "r²SCAN": 0.41}, "phonon_energy_meV": {"HSE06": 79, "DD-r²SCAN": 81, "HISS": 84, "r²SCAN": 78}, "Huang_Rhys_factor": {"HSE06": 5.4, "DD-r²SCAN": 5.4, "HISS": 5.8, "r²SCAN": 4.9}}, {"charge": 0, "net_spin_μB": 1, "structure_in_HSE06": "One P lies on a 4-fold site of C, with 4 Si at 2.15 to 2.32 Å. One C lies 0.82 Å from a 4-fold site of C, with 1 C at 1.42 Å and 3 Si at 1.79 to 1.89 Å. Those two atoms are 4.19 Å apart. Of the host's other atoms, these have drawn apart: Si–C from 1.89 to 2.61 Å and Si–C from 1.89 to 2.51 Å.", "relaxation_energy_eV": {"HSE06": 0.47, "DD-r²SCAN": 0.48, "HISS": 0.53, "r²SCAN": 0.43}, "phonon_energy_meV": {"HSE06": 81, "DD-r²SCAN": 83, "HISS": 86, "r²SCAN": 80}, "Huang_Rhys_factor": {"HSE06": 5.4, "DD-r²SCAN": 5.4, "HISS": 5.8, "r²SCAN": 4.9}}], "electron_capture": {"reaction": "P_C–C_i(+1) + e⁻ → P_C–C_i(0)", "centre": "attractive", "energy_released_eV": {"HSE06": 1.33, "DD-r²SCAN": 1.64, "HISS": 1.66, "r²SCAN": 1.2}, "barrier_rests_on_an_extended_curve_in": "r²SCAN", "Marcus's_barrier_eV": {"HSE06": 0.41, "DD-r²SCAN": 0.73, "HISS": 0.63, "r²SCAN": 0.37}, "emitted_light_eV": {"HSE06": 0.86, "DD-r²SCAN": 1.16, "HISS": 1.13, "r²SCAN": 0.78}, "its_width_at_0_K_eV": {"HSE06": 0.47, "DD-r²SCAN": 0.49, "HISS": 0.51, "r²SCAN": 0.45}, "absorbed_light_that_frees_the_carrier_eV": {"HSE06": 1.78, "DD-r²SCAN": 2.1, "HISS": 2.17, "r²SCAN": 1.62}, "doubts_on_the_cross_section": "An attractive centre often captures much faster through its hydrogen-like states.", "direct_multiphonon_cross_section_at_300_K_cm²": {"HSE06": 4.4e-18, "DD-r²SCAN": 1.4e-19, "HISS": 4.1e-19, "r²SCAN": 7.3e-18}, "its_range_among_the_hybrids_in_decades": 1.5, "in_HSE06": {"coupling_eV_per_u½Å": 0.01, "coupling_taken_at": "P_C–C_i(0)", "Sommerfeld_factor_at_300_K": 9.5, "coefficient_at_300_K_cm³_per_s": 8.6e-11, "cross_section_cm²": {"150 K": 7e-18, "450 K": 4.5e-18}, "its_activation_energy_near_300_K_eV": -0.01}}, "hole_capture": {"reaction": "P_C–C_i(0) + h⁺ → P_C–C_i(+1)", "centre": "neutral", "energy_released_eV": {"HSE06": 1.82, "DD-r²SCAN": 1.86, "HISS": 2.02, "r²SCAN": 1.4}, "Marcus's_barrier_eV": {"HSE06": 1.0, "DD-r²SCAN": 1.03, "HISS": 1.09, "r²SCAN": 0.58}, "emitted_light_eV": {"HSE06": 1.36, "DD-r²SCAN": 1.4, "HISS": 1.51, "r²SCAN": 0.99}, "its_width_at_0_K_eV": {"HSE06": 0.46, "DD-r²SCAN": 0.47, "HISS": 0.5, "r²SCAN": 0.44}, "absorbed_light_that_frees_the_carrier_eV": {"HSE06": 2.28, "DD-r²SCAN": 2.34, "HISS": 2.55, "r²SCAN": 1.83}, "doubts_on_the_cross_section": "In HSE06 the capture releases over three times its relaxation energy, where one vibration gives far too little, and other routes usually take over.", "direct_multiphonon_cross_section_at_300_K_cm²": {"HSE06": 1.5e-20, "DD-r²SCAN": 9.3e-21, "HISS": 5.1e-21, "r²SCAN": 1.5e-18}, "its_range_among_the_hybrids_in_decades": 0.5, "in_HSE06": {"coupling_eV_per_u½Å": 0.041, "coupling_taken_at": "P_C–C_i(+1)", "Sommerfeld_factor_at_300_K": 1.0, "coefficient_at_300_K_cm³_per_s": 1.4e-13, "cross_section_cm²": {"150 K": 1.6e-20, "450 K": 2.6e-20}, "its_activation_energy_near_300_K_eV": 0.02}}, "agreement_between_methods": {"the_level_lies": {"in the gap's upper half": "HSE06, DD-r²SCAN, HISS and r²SCAN"}, "the_lower_barrier_on_the_curves_is": {"the electron's": "HSE06, DD-r²SCAN, HISS and r²SCAN"}, "the_electron's_capture_is": {"inverted": "HSE06, DD-r²SCAN, HISS and r²SCAN"}, "the_hole's_capture_is": {"inverted": "HSE06, DD-r²SCAN, HISS and r²SCAN"}, "range_of_λ_among_the_hybrids_as_percent_of_its_mean": 12}, "atoms_in_HSE06": {"orbital_that_takes_the_carrier": "By Löwdin's projections at x = 0.5 and one k-point, which can make like atoms differ, it has 56% on C2 (mostly p) and 10% on C1 (mostly p), and 6% on the half of the atoms that is furthest from the defect.", "bonds_and_near_distances_that_change_most_Å_from_+1_to_0": ["Si2–C1 1.866 → 1.798", "C2–C1 1.355 → 1.422", "C2–Si8 1.826 → 1.769", "Si1–C1 1.837 → 1.786", "Si7–C2 1.829 → 1.784", "C3–Si9 1.880 → 1.858"], "columns": "atom | place at x = 0, in Å from the defect's middle | move to x = 1, in Å | moments at x = 0 and 1, in μB | Bader charges likewise", "nearest_atoms": ["P1 | 0.02 0.19 2.08 | 0.00 0.00 -0.01 | 0.00 0.00 | -2.04 -2.04", "C1 | -0.02 -0.19 -2.08 | 0.01 -0.06 -0.01 | 0.00 0.10 | -1.82 -2.10", "C2 | 0.04 0.70 -3.11 | 0.02 0.01 -0.04 | 0.00 0.46 | -1.33 -1.61", "Si1 | -1.70 -0.93 -2.07 | 0.03 0.02 0.02 | 0.00 0.04 | 2.87 2.88", "Si2 | 1.71 -0.89 -2.07 | -0.04 0.01 0.01 | 0.00 0.05 | 2.86 2.89", "Si3 | 0.01 0.17 -0.22 | 0.00 -0.03 -0.03 | 0.00 0.01 | 2.85 2.84", "Si4 | -1.69 1.17 2.95 | 0.00 0.00 0.00 | 0.00 0.00 | 2.79 2.79", "Si5 | 1.73 1.17 2.95 | 0.00 0.00 0.00 | 0.00 0.00 | 2.79 2.79", "Si6 | 0.02 -1.79 2.95 | 0.00 0.00 0.00 | 0.00 0.00 | 2.79 2.79", "Si7 | 0.04 2.29 -2.21 | -0.01 -0.04 -0.03 | 0.00 0.05 | 2.89 2.90", "Si8 | 0.01 0.26 -4.88 | 0.01 0.02 0.02 | 0.00 0.06 | 2.89 2.90", "C3 | 1.60 1.11 -5.35 | 0.01 0.01 -0.03 | 0.00 0.02 | -2.85 -2.86", "Si9 | 1.58 1.09 -7.23 | 0.00 0.00 -0.01 | 0.00 0.01 | 2.87 2.87"]}, "curves_in_HSE06": {"columns": "x | Q in u½Å | the cell's energy in eV above its own minimum, of P_C–C_i(+1) | of P_C–C_i(0). Brackets mark a point that the curve leaves out, as one charge's electrons are changing their state there or before it, and a dash one that wasn't obtained.", "points": ["-2.64 | -1.85 | 2.599 | –", "-1.94 | -1.36 | 1.400 | (2.746)", "-1.27 | -0.89 | 0.601 | 1.860", "-0.62 | -0.43 | 0.141 | 0.968", "0.00 | 0.00 | 0.000 | 0.377", "0.25 | 0.18 | 0.023 | 0.214", "0.50 | 0.35 | 0.092 | 0.096", "0.75 | 0.53 | 0.207 | 0.024", "1.00 | 0.70 | 0.367 | 0.000", "1.60 | 1.12 | 0.940 | 0.143", "2.23 | 1.56 | 1.816 | 0.605", "2.87 | 2.01 | 2.979 | 1.406", "3.52 | 2.47 | 4.478 | 2.606"]}, "host_crystal": {"primitive_cell_Å": ["3.0779 0.0000 0.0000", "-1.5390 2.6655 0.0000", "0.0000 0.0000 10.0772"], "supercell_matrix": [[0, 4, 0], [2, -1, -1], [-5, -2, 0]], "nearest_image_Å": 12.3, "means_over_directions_in_r²SCAN": {"optical_permittivity": 6.64, "static_permittivity": 10.0, "mean_longitudinal_optical_phonon_meV": 121}, "masses_of_one_band_and_valley_in_HSE06": {"electron": {"density_of_states": 0.35, "harmonic_mean": 0.34}, "hole": {"density_of_states": 1.6, "harmonic_mean": 0.68}}}, "notes_on_the_results": {"notes_with_values_in_HSE06_unless_they_name_another_method": ["At the charge +1 the two parts aren't bonded to each other, but lie on opposite sides of one Si.", "At the charge 0 the two parts aren't bonded to each other, but lie on opposite sides of one Si."]}, "run_times": ["HSE06 relaxation and search for lower electronic states in our DFT code, 3 runs (161 atoms): 21 to 23 s each on one H100.", "HSE06 in our DFT code: both charges' relaxations, the points of both curves, and the searches for lower electronic states (161 atoms): 182 s on one H100.", "HSE06 relaxation of the perfect supercell, and band edges in the primitive cell, in our DFT code (160 atoms): 12 s on one H200.", "HSE06 electron–phonon couplings with the band edges in our DFT code (161 atoms): 89 s on one H100.", "DD-r²SCAN in our DFT code: both charges' relaxations, the points of both curves, and the searches for lower electronic states (161 atoms): 195 s on one H100.", "DD-r²SCAN relaxation of the perfect supercell, and band edges in the primitive cell, in our DFT code (160 atoms): 15 s on one H100.", "HISS in our DFT code: both charges' relaxations, the points of both curves, and the searches for lower electronic states (161 atoms): 209 s on one H100.", "HISS relaxation of the perfect supercell, and band edges in the primitive cell, in our DFT code (160 atoms): 33 s on one H200.", "r²SCAN in our DFT code: both charges' relaxations, the points of both curves, and the searches for lower electronic states (161 atoms): 1,313 s on 32 vCPUs (AMD EPYC 9755).", "r²SCAN relaxation of the perfect supercell, and band edges in the primitive cell, in our DFT code (160 atoms): 17 s on 32 vCPUs (AMD EPYC)."]}